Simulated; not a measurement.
{"formula": "Cs2CoPd3F12", "space_group": "P-1", "property": "magnetic ground state among collinear orders", "method": {"name": "r²SCAN+U (U = 2.3 eV on Co)", "program": "dft", "known_error": "On oxides and halides with a U in our tests, it told rightly whether a magnet has a net moment or is an antiferromagnet in 158 of 184, missed measured ordered moments by 0.3 μB on average, and gave an order to 10 of 11 that really have none. Its competing phases and elements may have used any of our builds. Put on one zero, their energies agreed within 0.13 meV per atom in nine of ten, but about one magnetic run in fifty ended in another state."}, "notes": ["The moments are spins alone, and a site's is that within a sphere whose radius is about 0.4 of its atom's shortest bond.", "A label such as Pd1 counts that element's sites, in the structure's order.", "The crystal's structure is within 0.1 Å of space group C2/m.", "With a U, an order of the d orbitals can distort a crystal far more than it really does."], "caution": "Some of these results are doubtful; see the notes after them.", "values": {"magnetic_order": "ferrimagnetic", "kind_of_order_is_decided_in_this_method": true, "net_moment_μB_per_formula_unit": 5.0, "magnetisation_T": 0.19, "site_moments_μB": {"Co": 2.61, "Pd1": 1.34, "Pd2": 0.6, "Pd3": -0.5, "F1": 0.1, "F2": 0.04, "F6": 0.07, "F4": 0.05}, "list_of_orders": [{"order": "parallel spins on Co, Pd1 and Pd2 with Pd3 opposed", "energy_meV_per_magnetic_atom": 0}, {"order": "spins opposed in none of the Co–Pd1 pairs at 3.67 Å, half of the Pd1–Pd2 pairs at 3.75 Å, half of the Co–Pd2 pairs at 3.75 Å and none of the Co–Pd1 pairs at 6.54 Å", "energy_meV_per_magnetic_atom": 1.5}, {"order": "spins opposed in none of the Co–Pd1 pairs at 3.67 Å, half of the Pd1–Pd2 pairs at 3.75 Å, half of the Co–Pd2 pairs at 3.75 Å and all of the Co–Pd1 pairs at 6.54 Å", "energy_meV_per_magnetic_atom": 2.7}, {"order": "spins opposed in all of the Co–Pd1 pairs at 3.67 Å, none of the Pd1–Pd2 pairs at 3.75 Å, all of the Co–Pd2 pairs at 3.75 Å and all of the Co–Pd1 pairs at 6.54 Å", "energy_meV_per_magnetic_atom": 2.7}]}, "structure": {"cell": {"a": 7.335, "b": 7.494, "c": 7.534, "alpha": 63.75, "beta": 60.94, "gamma": 60.84}, "sites": [["Cs", "2i", 0.1074, 0.6267, 0.6264], ["Co", "1a", 0, 0, 0], ["Pd", "1d", 0.5, 0, 0], ["Pd", "1e", 0.5, 0.5, 0], ["Pd", "1f", 0.5, 0, 0.5], ["F", "2i", 0.1526, 0.0865, 0.0833], ["F", "2i", 0.1866, 0.6888, 0.0769], ["F", "2i", 0.1902, 0.0734, 0.6889], ["F", "2i", 0.4084, 0.9288, 0.338], ["F", "2i", 0.4116, 0.3248, 0.3245], ["F", "2i", 0.4123, 0.3395, 0.9242]], "relaxed_in": "r²SCAN+U (U = 2.3 eV on Co)", "starting_structure": "a calculated one from the Alexandria database"}, "ground_state": {"method": "r²SCAN+U", "program": "dft", "energy_above_hull_meV_per_atom": 20}, "notes_on_the_results": {"notes": ["By their coarse meshes of k-points, the list's energies can be several meV off.", "The crystal's relaxation began in space group R-3m with 18 atoms in the primitive cell, and didn't keep that symmetry.", "Spins are parallel out to 3.75 Å, and opposed in all of the Pd1–Pd3 pairs at 3.77 Å and in all of the Co–Pd3 pairs at 3.77 Å. The pairs that F bridges at over 140° are Co–F–Pd at 3.77 Å (141°), all opposed.", "This is the lowest state found from 29 collinear starts. The list's distances and energies, per Co or Pd atom, are from rougher runs with fewer k-points, on the structure relaxed from parallel spins. With the two compared states relaxed and with the full k-points, the best other state whose large spins aren't parallel lies 1.1 meV per Co or Pd atom higher. The list leaves out further states, from +4.4 up.", "The electrons with a U may settle in several states, and this is the lowest that a search found in this cell. The orbitals with a U have less symmetry than the starting structure, and the atoms were free to follow. A run that starts from free atoms' orbitals, with high parallel spins, ends instead in a metal. That lies 47 meV per atom above the lowest state that a search of the orbitals finds, with both on a starting guess that a learned potential had relaxed and DFT hadn't.", "The crystal has moments on Pd, which has no U, and in our tests on such compounds the gap in r²SCAN+U was typically a third of HSE06's."]}}